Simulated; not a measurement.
{"formula": "Au2(Se6)(AsF6)2", "space_group": "P-1", "property": "Mössbauer parameters", "of": {"nucleus": "197Au"}, "method": {"name": "r²SCAN+rVV10", "program": "dft", "known_error": "Those of linear gold(I) were 11 to 38% too small, and those of square-planar gold(III) up to 1.9 mm/s off, most of all where the measured one is near zero."}, "notes": ["Spin–orbit coupling is left out, which can move the gradients at and beside Au. In our tests it moved some heavy elements' by next to nothing, and Bi's in Bi₂Se₃ by over half.", "The remaining notes are on the crystal's structure and ground state.", "In our tests on compounds of Rh, Ir, Pd, Pt or Au with oxygen or a halogen, the gap in r²SCAN+rVV10 was typically 30 to 50% narrower than HSE06's, which may itself be too wide."], "structure": {"cell": {"a": 5.499, "b": 8.812, "c": 9.092, "alpha": 58.27, "beta": 82.09, "gamma": 85.14}, "sites": [["Au", "1a", 0, 0, 0], ["Au", "1e", 0.5, 0.5, 0], ["As", "2i", 0.0201, 0.7002, 0.6093], ["Se", "2i", 0.341, 0.0258, 0.7795], ["Se", "2i", 0.3846, 0.2221, 0.0364], ["Se", "2i", 0.4569, 0.7402, 0.2351], ["F", "2i", 0.0501, 0.5155, 0.2163], ["F", "2i", 0.0924, 0.3474, 0.5314], ["F", "2i", 0.1015, 0.9087, 0.4309], ["F", "2i", 0.1228, 0.7496, 0.7527], ["F", "2i", 0.2718, 0.2235, 0.3564], ["F", "2i", 0.314, 0.6248, 0.5778]], "relaxed_in": "r²SCAN+rVV10", "starting_structure": "a guess, made by putting other elements into another crystal's structure, and relaxing or resizing it with learned potentials"}, "values": {"sites": {"Au1": {"isomer_shift_mm_per_s": null, "quadrupole_splitting_mm_per_s": -4.17, "Vzz_1e21_V_per_m2": -39.0, "asymmetry": 0.24, "Vzz_axis": "towards a neighbouring Se"}, "Au2": {"isomer_shift_mm_per_s": null, "quadrupole_splitting_mm_per_s": -3.83, "Vzz_1e21_V_per_m2": -35.7, "asymmetry": 0.27, "Vzz_axis": "towards a neighbouring Se"}}}, "ground_state": {"method": "r²SCAN+rVV10", "program": "dft", "energy_above_hull_meV_per_atom": 0, "magnetic_order": "none"}, "notes_on_the_results": {"notes": ["The parameters are for atoms at rest. Velocities are for the γ ray of 77.3 keV. The splitting has the sign of eQVzz, for the ground level's tabulated quadrupole moment Q of +547 mb (Stone, IAEA, INDC(NDS)-0833, 2021). A site's number counts its element's sites in the structure's order.", "At Au1 the isomer shift comes out as +0.68 mm/s.", "At Au2 the isomer shift comes out as +0.73 mm/s.", "By Löwdin's projections in the DFT code, Au1's d orbitals hold 9.74 electrons, and dxy + dx²−y² − (dxz + dyz)/2 − dz² is +0.16, with z along the axis of Vzz; Au2's d orbitals hold 9.71 electrons, and dxy + dx²−y² − (dxz + dyz)/2 − dz² is +0.21, with z along the axis of Vzz. These counts move charge from anions to cations, so they compare only between sites with like neighbours, and to about 0.03 electron. A positive imbalance makes Vzz more positive, but uneven p orbitals, which aren't counted, often outweigh it.", "The isomer shift is against a source in Pt, from the density at the nucleus by a straight line that is fitted to the measured shifts of 12 sites. It misses those by nearly a fifth of their range, so the shift isn't given as a value."]}, "run_times": {"this_property": ["r²SCAN+rVV10 single point with electric field gradients (22 atoms, 112 k-points): 2.5 min on 4 vCPUs (Intel Xeon).", "r²SCAN+rVV10 single point (22 atoms, 112 k-points): 37 s on 16 vCPUs (AMD EPYC).", "Together these used 20 vCPU-minutes."]}}